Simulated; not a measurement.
{"formula": "SrLaCoO4", "space_group": "I4mm", "property": "surface energy and band edges", "of": {"face": "(1 0 3)", "terminations": ["O, with 0.5 O (out of 2 O) at 0.11 Å and La at 1.23 Å beneath it as cut", "1.5 O (out of 2 O), with Sr at 1.20 Å beneath it as cut"]}, "method": {"name": "r²SCAN+U (U = 2.3 eV on Co) on a slab, with HSE06 for the band edges that are marked so", "program": "dft", "known_error": "We haven't tested such a face's values against measurement."}, "notes": ["The slab has no spin, so any moment that Co would take up at the face is left out.", "The cut isn't flat, but goes round some atoms.", "The slab's two sides differ, so its energy and stress are their means, and any pair of numbers is in the order of the terminations.", "With a U, the d or f electrons at a face may have several states, and no other was sought.", "The slab is bare and stoichiometric. A learned potential (PET-OMat) chose its cut and starting positions, from which r²SCAN+U relaxed it, with its middle held. A reconstruction may have been missed.", "The remaining notes are on the crystal's structure and ground state.", "In a compound of low-spin Fe, Co or Ni without moments, the gap in r²SCAN+U can be too wide as well as too narrow."], "caution": "Some of these results are doubtful; see the notes after them.", "structure": {"cell": {"a": 3.801, "c": 12.308}, "sites": [["Sr", "2a", 0, 0, 0], ["La", "2a", 0, 0, 0.2797], ["Co", "2a", 0, 0, 0.6352], ["O", "2a", 0, 0, 0.4755], ["O", "2a", 0, 0, 0.7988], ["O", "4b", 0, 0.5, 0.1455]], "relaxed_in": "r²SCAN+U (U = 2.3 eV on Co)", "starting_structure": "a calculated one from the Materials Project", "slab": {"atoms": 84, "thickness_A": 16.7, "surface_cell": {"a": 7.6, "b": 8.6, "gamma": 102.8}}}, "values": {"mean_surface_energy_J_per_m2": 1.67, "ionisation_energy_eV": null, "electron_affinity_eV": null, "mean_tensile_surface_stress_averaged_over_directions_N_per_m": -0.6, "outer_atoms_move_out_from_slab_middle_A": [{"O": -0.45}, {"O": {"least": -0.48, "greatest": -0.05}}]}, "ground_state": {"method": "r²SCAN+U", "program": "dft", "energy_above_hull_meV_per_atom": 6, "magnetic_order": "none"}, "notes_on_the_results": {"notes": ["Once relaxed, the slab seems to have an electric field inside, which tilts its levels from one face to the other. So its levels are unreliable, and aren't given as values.", "The slab has a gap of at most 0.2 eV, because its faces have states of their own or charge passes between them. Moments or a larger reconstruction could widen the gap and lower the energy.", "The cut breaks 12.5 La–O (2.52 to 2.70 Å), 12.5 Sr–O (2.61 to 2.70 Å) and 9.4 Co–O (1.90 to 2.01 Å) bonds per nm², for the two new faces together.", "Another cut of this face, which the learned potential puts about as low or lower, wasn't calculated to the end or failed a check.", "The remaining notes are on the crystal's structure and ground state.", "The crystal lies 6 meV per atom above another structure of this formula, one from our own calculations in space group C2/m."]}, "run_times": {"this_property": ["The learned potential PET-OMat, first guess at the structure, which DFT may not use (7 atoms): 12 s on 4 vCPUs (AMD EPYC).", "The learned potential PET-OMat, screening and relaxations of candidate slabs, 5 runs (at most 128 atoms): from 45 s (1 face) to 5.8 min (13 faces) on 16 vCPUs (AMD EPYC), summing to 11 min.", "r²SCAN+U single point, 16 runs: from 14 s (7 atoms, 144 k-points) to 4.3 min (7 atoms, 2,673 k-points) on 4 vCPUs (Intel Xeon), summing to 22 min.", "r²SCAN+U single point, 22 runs: from 23 s (42 atoms, 18 k-points, cell with vacuum) to 12 min (112 atoms, 54 k-points, cell with vacuum) on 16 vCPUs, summing to 64 min.", "r²SCAN+U relaxation in a fixed cell, 8 runs (cell with vacuum): from 22 s (42 atoms, 9 k-points, 5 steps) to 9.0 min (112 atoms, 12 k-points, 8 steps) on 16 vCPUs, summing to 30 min.", "r²SCAN+U single point with band energies, 3 runs (cell with vacuum): from 56 s (42 atoms, 12 k-points, bands at 29 k-points) to 27 min (112 atoms, 54 k-points, bands at 17 k-points) on 16 vCPUs, summing to 33 min.", "r²SCAN+U single point with band energies, 2 runs (7 atoms, bands at 1 k-point): 8 s (72 k-points) and 9 s (147 k-points) on 4 vCPUs (Intel Xeon).", "HSE06 single point with band energies (7 atoms, 147 k-points, bands at 4 k-points): 15 s on 16 vCPUs (Intel Xeon).", "HSE06 single point, 3 runs (cell with vacuum): from 67 s (28 atoms, 6 k-points) to 6.8 min (70 atoms, 6 k-points) on 16 vCPUs (Intel Xeon), summing to 14 min.", "Together these used 42 vCPU-hours.", "These runs were for 8 cuts of its faces together."]}}